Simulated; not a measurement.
{"fragment": "Cu(P(CH3)3)(acac)", "formula": "CuPC8H16O2", "abbreviations": {"acac": "acetylacetonate, C5H7O2"}, "face": "Cu(111)", "about": "Part of a network of reactions for the thermal atomic layer deposition of Cu on itself. The slab was cut from the crystal at rev-vdW-DF2's lattice (a = 3.608 Å), and is 6.2 Å thick, with its lowest 50% of atoms held. In rev-vdW-DF2's tests of this slab with Cl, CO and an adatom, a finer k-mesh than the energies' moved an energy of adsorption by up to 0.02 eV (1.4%), a wider cell (where the site was the same) by 0.03 eV (2.2%), and more held layers by 0.04 eV (3.0%), where the percentages are of those energies' mean size.", "method": "Plane-wave PAW DFT. rev-vdW-DF2 made the structures and vibrations, from starts that learned potentials proposed, and r²SCAN+rVV10, optB88-vdW and RPBE are single points on those structures. optB88-vdW is close kin to rev-vdW-DF2, so their agreement shows little, and RPBE has no dispersion, so it binds large fragments too weakly. A star marks what is adsorbed. Each fragment is alone in its cell on a clean face, where a film that grows is crowded and rough. Energies are electronic, with no zero-point energy unless they say so. The slab is Cu100, with its lowest 50 atoms held, in a cell of 1.41 nm² by 25 Å, with a dipole correction. Its k-mesh is 2×2 shifted for structures and 3×3 shifted for energies, which are extrapolated from a Gaussian smearing of 0.2 eV. Each energy had a search for lower electronic states. rev-vdW-DF2's also tested for a magnet, and the other methods have spin only where it found one. Free molecules and solids were relaxed in rev-vdW-DF2 too, in cells and meshes of their own, and each method has one cutoff for them and the slab. Atoms count as bonded within 1.22 times the sum of their covalent radii plus 0.1 Å, and hollows of different stacking aren't told apart. Wavenumbers are with the slab held still, so by the reduced mass the stretch of a bond to one of its atoms is too low, by up to about half where that atom is much the lighter.", "search": "The learned potential PET-MAD relaxed 112 starts, which were made by bringing the free molecule down onto the face, and as that could put its centre on the slab, 72 more that were docked. It then tried 96 changes to the lowest. Another learned potential relaxed 144 more starts. DFT relaxed 4 of the proposed structures.", "known_errors": ["Against 9 binding energies of H, O and small molecules on Ru, Rh and Ir, derived from measurements, the mean absolute error was 0.33 eV (29% of the mean size) in rev-vdW-DF2, 0.49 (43%) in r²SCAN+rVV10, 0.33 (29%) in optB88-vdW and 0.29 (25%) in RPBE. In rev-vdW-DF2, all of them were too strong. RPBE's error is mostly that of NH₃ and two alkanes, which it binds too weakly or not at all. In rev-vdW-DF2, 7 differences between them of over 0.2 eV (0.61 on average) were 25% off, and 100% had the right sign. So rev-vdW-DF2 missed our pass mark (0.2 eV and 25%, with differences under 50% off and 85% right in sign). Trends between faces are barely tested. No measured case had a halogen, a precursor or a large ligand, or was on Mo or a compound.", "In all 26 whole reactions that were checked against tabulated enthalpies (of metal halides, carbonyls and RuO₄), all four methods put the way from the gaseous precursor to the film too far uphill, by a mean 1.6 to 1.9 eV a molecule (47% to 57% of the mean size). Their spread doesn't show this error, and how it's shared among the steps is unknown.", "A random 75 early fragments were searched again, about three times as hard and from another seed. In rev-vdW-DF2 that found a state over 0.1 eV lower (3% of a mean formation energy) in 6 of them, by at most 0.8 eV. The larger ones among them had had about 50 to 65 starts on PET-MAD, where later ones have 112."], "adsorption_energy_eV": {"reaction": "Cu(P(CH3)3)(acac)(g) → Cu(P(CH3)3)(acac)*", "rev-vdW-DF2": -1.8, "r²SCAN+rVV10": -2.34, "optB88-vdW": -2.01, "RPBE": 0.26, "range": "2.60 eV, 162% of their mean size (0.54 eV without RPBE)", "signs": "differ, but only by RPBE's"}, "formation_energy_eV": {"reaction": "Cu(solid) + 8 CH4(g) + 2 H2O(g) + PH3(g) → Cu(P(CH3)3)(acac)* + 11.5 H2(g)", "rev-vdW-DF2": 5.21, "r²SCAN+rVV10": 5.56, "optB88-vdW": 4.81, "RPBE": 8.37, "range": "3.56 eV, 59% of their mean size (0.75 eV without RPBE)", "signs": "agree"}, "desorption": {"about": "Whole, by detailed balance with an ideal gas, assuming that every collision sticks with no barrier, on 15 sites a nm². It may react sooner. The adsorbate's atoms vibrate harmonically on a rigid slab, with imaginary modes and those under 50 cm⁻¹ raised to that, which understates the entropy of what is loosely bound.", "°C": [200, 300, 400], "rev-vdW-DF2_zero_point_change_on_adsorbing_eV": -0.02, "free_energy_of_adsorption_at_10_Pa_eV": {"rev-vdW-DF2": [-0.4, -0.11, 0.17], "r²SCAN+rVV10": [-0.93, -0.64, -0.36], "optB88-vdW": [-0.61, -0.32, -0.04]}, "log10_rate_constant_per_s": {"rev-vdW-DF2": [-0.5, 2.7, 5.0], "r²SCAN+rVV10": [-6.2, -2.0, 1.0], "optB88-vdW": [-2.7, 0.9, 3.4], "range": [5.7, 4.7, 4.0]}, "unbound_at_this_structure_or_too_weakly_bound_for_a_rate_in": ["RPBE"]}, "in_rev-vdW-DF2": {"bonded": "Cu to 3 Cu; C to 1 Cu", "bonds_to_the_slab_Å": {"Cu1–Cu(s)": [2.43, 2.53, 2.57], "C8–Cu(s)": [2.27]}, "own_bonds_Å": {"C2–C6": 1.51, "Cu1–O7": 2.08, "C6–O7": 1.26, "C6–C8": 1.45, "C8–C10": 1.45, "C10–C11": 1.51, "Cu1–O15": 2.1, "C10–O15": 1.26, "Cu1–P20": 2.23, "C16–P20": 1.83, "P20–C21": 1.83, "P20–C25": 1.84}, "bader_charge_e": -0.01, "bader_charges_e": {"Cu1": 0.42, "C2": -0.01, "C6": 0.83, "O7": -1.14, "C8": -0.17, "C10": 0.83, "C11": -0.01, "O15": -1.14, "C16": -0.54, "P20": 1.58, "C21": -0.54, "C25": -0.52}, "work_function_eV": {"clean": 5.04, "with_it": 3.87}, "d_band_centre_of_the_bonded_atoms_when_clean_eV": -2.45, "largest_move_of_a_slab_atom_Å": 0.21, "wavenumbers_cm-1": "30 39 47 49 54 71 81 93 98 116 118 129 132 144 147 166 172 188 194 207 209 217 243 244 250 328 386 401 517 529 594 644 646 709 717 769 822 826 834 899 906 929 933 935 972 989 993 1000 1167 1203 1263 1265 1284 1330 1334 1368 1389 1395 1397 1402 1406 1408 1409 1419 1422 1423 1477 1538 2916 2917 2928 2929 2939 2991 2992 2993 2994 3021 3022 3023 3029 3032 3034 3046", "poses_and_their_eV_above_it_on_the_structures_mesh": [["Cu to 3 Cu; C to 1 Cu", 0.0], ["Cu to 3 Cu; C to 1 Cu", 0.04]], "structure_Å": "Cu1 0.00 0.00 2.02; C2 2.36 3.42 3.30; H3 3.32 2.96 3.05; H4 2.31 4.43 2.86; H5 2.28 3.52 4.39; C6 1.22 2.55 2.82; O7 1.41 1.30 2.81; C8 -0.03 3.19 2.48; H9 -0.03 4.28 2.64; C10 -1.28 2.55 2.80; C11 -2.42 3.41 3.28; H12 -2.35 4.44 2.90; H13 -3.38 2.97 2.99; H14 -2.39 3.45 4.38; O15 -1.46 1.30 2.78; C16 1.40 -2.86 3.52; H17 2.34 -2.28 3.52; H18 1.40 -3.50 2.62; H19 1.35 -3.49 4.42; P20 -0.02 -1.71 3.45; C21 -1.47 -2.82 3.53; H22 -2.39 -2.22 3.57; H23 -1.42 -3.46 4.43; H24 -1.51 -3.45 2.63; C25 0.00 -0.94 5.12; H26 0.90 -0.32 5.21; H27 0.00 -1.71 5.91; H28 -0.88 -0.30 5.22; Cu(s) 1.22 0.86 -0.01; Cu(s) -0.07 -1.38 0.02; Cu(s) -1.35 0.85 0.01; Cu(s) -0.06 3.12 0.21"}, "run_times": ["a search for a fragment's poses with the learned potential PET-MAD (128 atoms): 1,781 s on 16 vCPUs (AMD EPYC).", "relaxations with a learned potential, and not DFT (128 atoms): 23 s on one shared H100.", "rev-vdW-DF2 relaxation of a slab, 5 runs (100 to 128 atoms): 52 to 1,217 s each on 16 vCPUs (AMD EPYC, Intel Xeon).", "rev-vdW-DF2 single point on a slab, with a search for lower electronic states, 2 runs (100 atoms): 39 to 812 s each on 16 vCPUs (AMD EPYC, Intel Xeon).", "r²SCAN+rVV10 single point on a slab, with a search for lower electronic states, 2 runs (100 to 128 atoms): 264 to 489 s each on 16 vCPUs (AMD EPYC, Intel Xeon).", "optB88-vdW single point on a slab, with a search for lower electronic states, 2 runs (100 to 128 atoms): 154 to 194 s each on 16 vCPUs (AMD EPYC, Intel Xeon).", "RPBE single point on a slab, with a search for lower electronic states, 2 runs (100 to 128 atoms): 82 to 118 s each on 16 vCPUs (AMD EPYC, Intel Xeon).", "a run of the DFT code that needed more memory (128 atoms): 1,731 s on 16 vCPUs (Intel Xeon).", "rev-vdW-DF2 single point on a slab, with a search for lower electronic states (128 atoms): 701 s on 32 vCPUs (Intel Xeon).", "rev-vdW-DF2 force constants of an adsorbate by finite differences in the DFT code, 5 runs (128 atoms): 915 to 2,025 s each on 16 vCPUs (AMD EPYC, Intel Xeon)."]}